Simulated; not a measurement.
{"material": "amorphous Sn₆₇Ga₁₂W₁₁Zn₁₀ oxide", "family": "amorphous oxide semiconductors", "design": {"base": "Sn", "second": "Zn", "second_percent": 10, "third": "W", "third_percent": 11, "fourth": "Ga", "fourth_percent": 12}, "nominal_atomic_percent": {"Ga": 4.07, "O": 66.1, "Sn": 22.71, "W": 3.73, "Zn": 3.39}, "method": "One cell of this glass, which learned potentials quenched from the melt and DFT then relaxed. One cell's values scatter about the glass's. Springs kept the hot anions from pairing. So fast a quench leaves more disorder than a real glass has, and the composition may really crystallise or unmix. VASP then calculated the cells in r²SCAN+rVV10 at one k-point, without spin. A cell counts as relaxed if no force is over 0.15 eV/Å. A learned potential proposes how the ions follow a strain or a field, and directions in which it slides are pinned. That can leave one cell's modulus a fifth too high. The moduli are Voigt's averages, an upper bound. Neighbours are counted within 1.32 times the cation's usual distance to its three nearest anions, and their means are over the cations. The mean bond length averages each kind of bond's median. The formation energy is from the elements' crystals and molecules, whose runs had their own cutoff and k-meshes, with no correction. The electrons' responses are plain r²SCAN's. ε∞ is from our DFT code, by perturbation theory on a 3×3×3 mesh, with the cells as VASP had relaxed them. The ions' part of κ is VASP's, with Born charges from a finite field at one k-point. The spectrum is VASP's, of independent electrons on a 3×3×3 mesh, with the empty bands raised by HSE06's shift. Tauc's line is fitted where α is 30,000 to 200,000 per cm, and no gap is given where it ends well below the cells' lowest transitions. The index is at 633 nm, from our DFT code's ε∞, with that spectrum's dispersion.", "check_against_measurements": {"summary": "Against measurements on dense films and bulk glasses of oxides and oxynitrides, this method's mean error, and its root-mean-square error in a change, were: density 1% low and 5% (45 cases); Young's modulus 18% low and 21% (29 cases); index 1% high and 3% (34 cases); dielectric constant κ 3% low and 37% (76 cases); Tauc gap 13% low and 23% (31 cases, and 1 with no value). Over amorphous materials of all sorts, they were 1% high and 2% for 50 bond lengths, and 1% high and 13% for 53 coordination numbers. No formation energy or thermal conductivity was compared. Those cases had ε∞ from VASP's finite field at one k-point, so the index and κ with our DFT code's ε∞ haven't been compared with measurements.", "properties": {"density": {"bar": "met", "least_change_taken_as_resolved": "12%"}, "Young's modulus": {"bar": "missed, with an error in a change of 21% (23% among films), against a bar of 11% and 64% for predicting no change", "least_change_taken_as_resolved": "26%"}, "refractive index": {"bar": "missed, with an error in a change of 4.1% among films, against a bar of 3.5% and 19% for predicting no change", "least_change_taken_as_resolved": "7%"}, "dielectric constant κ": {"bar": "missed, with an error in a change of 37% (45% among films), against a bar of 15% and 90% for predicting no change", "least_change_taken_as_resolved": "57%"}, "mean bond length": {"bar": "missed, with an error in a change of 2.7% among films, against a bar of 2% and 22% for predicting no change", "least_change_taken_as_resolved": "4%"}, "mean coordination number": {"bar": "missed, with an error in a change of 13% (15% among films), against a bar of 10% and 69% for predicting no change", "least_change_taken_as_resolved": "17%"}}}, "atoms_in_the_cell": {"Ga": 4, "O": 65, "Sn": 23, "W": 3, "Zn": 4}, "density_g_per_cm3": 6.656, "youngs_modulus_gpa": 134.197, "mean_coordination": 5.676, "mean_bond_length_angstrom": 2.03, "formation_energy_ev_per_atom": -1.809, "static_dielectric_constant": 15.929, "refractive_index": 2.142, "tauc_gap_ev": 2.802, "bulk_modulus_gpa": 122.87, "shear_modulus_gpa": 50.911, "electronic_dielectric_constant": 4.373, "hse06_gap_between_levels_at_gamma_ev": 2.447, "failures": [], "structure_from_the_learned_potential": {"cubic_cell_side_angstrom": 10.673, "positions_angstrom": {"Ga": [[1.773, 1.673, 3.238], [8.242, 3.914, 1.313], [2.111, 9.998, 5.582], [4.393, 8.855, 0.72]], "O": [[9.059, 7.794, 2.887], [2.182, 5.431, 7.976], [2.25, 0.476, 8.756], [10.272, 7.438, 10.078], [3.685, 2.809, 4.513], [9.845, 4.959, 1.855], [8.085, 5.513, 0.247], [2.755, 0.346, 4.186], [0.066, 4.802, 9.606], [8.772, 2.747, 2.919], [7.513, 9.393, 6.182], [6.659, 7.327, 3.231], [3.603, 9.893, 6.743], [5.981, 10.314, 7.867], [9.818, 8.375, 5.546], [3.102, 6.41, 2.946], [5.716, 9.757, 1.711], [6.791, 2.892, 0.475], [10.277, 6.439, 7.493], [2.004, 2.935, 9.918], [5.136, 5.604, 4.654], [4.278, 0.914, 10.438], [7.632, 1.038, 9.445], [6.636, 3.379, 4.833], [1.371, 3.517, 3.14], [7.836, 10.464, 3.54], [4.163, 8.998, 9.534], [0.418, 1.563, 4.58], [6.752, 4.721, 2.401], [7.76, 7.993, 0.529], [5.632, 0.704, 5.056], [8.554, 5.295, 4.249], [9.27, 9.999, 1.262], [4.717, 8.889, 4.314], [1.538, 8.118, 8.116], [1.527, 2.82, 7.113], [2.279, 6.62, 10.163], [0.427, 5.814, 4.365], [1.45, 9.628, 10.525], [7.172, 7.404, 8.365], [5.765, 1.601, 2.619], [9.342, 2.836, 0.207], [4.016, 1.921, 7.478], [8.751, 1.113, 5.625], [7.129, 4.817, 8.602], [0.341, 9.694, 3.639], [0.018, 0.87, 9.756], [0.873, 0.951, 1.679], [5.06, 7.126, 0.742], [9.316, 9.559, 8.114], [4.911, 6.186, 9.001], [10.266, 3.759, 5.691], [4.56, 7.451, 6.71], [6.736, 2.173, 7.301], [4.717, 4.283, 7.056], [0.658, 7.543, 1.902], [3.105, 9.507, 1.889], [3.266, 1.589, 1.919], [0.743, 0.08, 6.627], [1.96, 8.203, 5.084], [3.938, 4.259, 1.746], [9.65, 1.978, 7.765], [7.247, 6.545, 5.922], [2.75, 5.439, 5.401], [4.737, 3.443, 9.74]], "Sn": [[7.368, 1.709, 3.992], [6.618, 6.628, 10.168], [3.398, 7.411, 8.538], [0.629, 9.934, 8.589], [7.525, 8.996, 2.25], [5.506, 9.506, 6.055], [4.183, 0.169, 8.52], [8.614, 7.792, 6.999], [7.938, 0.453, 7.472], [10.153, 4.162, 3.668], [0.202, 7.691, 3.987], [2.173, 1.047, 0.065], [9.445, 6.803, 1.164], [4.422, 0.049, 3.08], [9.048, 0.919, 0.189], [0.812, 9.554, 1.704], [4.851, 2.622, 1.051], [3.124, 4.476, 3.642], [3.19, 3.594, 8.366], [6.657, 2.984, 9.124], [3.655, 7.148, 4.758], [5.967, 5.863, 7.264], [5.11, 2.614, 5.906]], "W": [[0.111, 2.079, 6.309], [0.636, 6.35, 9.077], [6.847, 5.685, 3.892]], "Zn": [[9.386, 10.131, 4.735], [0.034, 2.881, 9.425], [3.447, 6.031, 1.029], [0.977, 5.395, 6.204]]}}, "structure_relaxed_by_dft": {"cubic_cell_side_angstrom": 10.665, "positions_angstrom": {"Ga": [[1.767, 1.681, 3.231], [8.226, 3.928, 1.296], [2.104, 9.989, 5.577], [4.366, 8.879, 0.724]], "O": [[9.051, 7.789, 2.886], [2.211, 5.449, 7.982], [2.25, 0.471, 8.746], [10.249, 7.444, 10.058], [3.692, 2.809, 4.504], [9.83, 4.964, 1.833], [8.049, 5.54, 0.229], [2.756, 0.362, 4.195], [0.078, 4.805, 9.597], [8.769, 2.742, 2.899], [7.508, 9.372, 6.167], [6.649, 7.324, 3.25], [3.602, 9.874, 6.744], [5.987, 10.276, 7.879], [9.817, 8.372, 5.533], [3.076, 6.422, 2.951], [5.703, 9.752, 1.738], [6.781, 2.889, 0.479], [10.277, 6.431, 7.474], [2.006, 2.933, 9.907], [5.111, 5.586, 4.635], [4.278, 0.886, 10.441], [7.642, 1.021, 9.452], [6.633, 3.387, 4.832], [1.374, 3.528, 3.13], [7.851, 10.467, 3.537], [4.159, 8.975, 9.517], [0.401, 1.56, 4.562], [6.749, 4.721, 2.389], [7.749, 8.034, 0.526], [5.623, 0.693, 5.052], [8.549, 5.276, 4.249], [9.276, 9.987, 1.279], [4.708, 8.881, 4.318], [1.541, 8.107, 8.114], [1.522, 2.815, 7.111], [2.274, 6.632, 10.171], [0.419, 5.812, 4.341], [1.457, 9.614, 10.512], [7.185, 7.379, 8.361], [5.76, 1.614, 2.62], [9.328, 2.849, 0.184], [4.004, 1.908, 7.466], [8.753, 1.12, 5.634], [7.18, 4.756, 8.536], [0.369, 9.689, 3.642], [0.009, 0.861, 9.75], [0.86, 0.957, 1.671], [5.036, 7.142, 0.762], [9.31, 9.539, 8.099], [4.932, 6.163, 9.019], [10.26, 3.758, 5.676], [4.573, 7.429, 6.715], [6.713, 2.132, 7.293], [4.706, 4.281, 7.045], [0.654, 7.535, 1.89], [3.081, 9.506, 1.912], [3.26, 1.593, 1.913], [0.732, 0.085, 6.622], [1.962, 8.187, 5.092], [3.934, 4.267, 1.745], [9.634, 1.983, 7.764], [7.236, 6.524, 5.912], [2.727, 5.428, 5.407], [4.738, 3.412, 9.717]], "Sn": [[7.367, 1.716, 3.981], [6.594, 6.692, 10.184], [3.406, 7.381, 8.523], [0.627, 9.924, 8.582], [7.515, 8.99, 2.27], [5.504, 9.483, 6.058], [4.187, 0.164, 8.516], [8.611, 7.777, 6.975], [7.936, 0.439, 7.479], [10.147, 4.16, 3.647], [0.21, 7.687, 3.975], [2.164, 1.052, 0.059], [9.433, 6.811, 1.155], [4.425, 0.059, 3.1], [9.052, 0.928, 0.225], [0.828, 9.547, 1.703], [4.841, 2.627, 1.046], [3.125, 4.481, 3.643], [3.179, 3.585, 8.347], [6.674, 2.96, 9.116], [3.655, 7.135, 4.763], [5.99, 5.825, 7.279], [5.108, 2.606, 5.903]], "W": [[0.094, 2.078, 6.298], [0.645, 6.361, 9.073], [6.837, 5.668, 3.9]], "Zn": [[9.413, 10.15, 4.729], [0.029, 2.882, 9.4], [3.419, 6.041, 1.043], [0.946, 5.419, 6.195]]}}, "run_times": ["r²SCAN response to a field in our DFT code, 4 runs (99 to 103 atoms): 30 to 37 s each on one H100."]}